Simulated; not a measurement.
{"formula": "Zn2(PO4)(OH)", "space_group": "P-1", "property": "refractive index and optical absorption", "method": {"name": "r²SCAN by independent particles, moved to HSE06's gap, without excitons, local fields, phonons or spin–orbit coupling", "program": "dft", "known_error": "In our tests on 54 crystals with direct gaps over 1.2 eV, it missed the refractive index measured below the gap by 3% on average, while Abbe numbers were about a quarter too high, and absorption near the edge was often only half the measured."}, "notes": ["The remaining notes are on the crystal's structure and ground state.", "The gap in r²SCAN is typically 20 to 30% too narrow, by our tests."], "values": {"refractive_index_at_long_wavelengths": 1.67, "electronic_permittivity": 2.78, "refractive_index_at_589_nm": 1.68, "refractive_index_at_589_nm_by_polarisation": {"at 36° from c": 1.66, "at 52° from a": 1.69, "at 41° from b": 1.69}, "birefringence_at_long_wavelengths": 0.03, "birefringence_at_589_nm": 0.031, "abbe_number": 67, "onset_of_direct_absorption_at_1_per_μm_eV": 6.05, "onset_above_band_gap_eV": 0.67, "onset_of_direct_absorption_at_10_per_μm_eV": 7.16, "direct_absorption_at_589_nm_per_μm": 0, "efficiency_of_an_ideal_solar_cell_0.5_μm_thick_by_direct_absorption_percent": 0.0}, "measured": ["Measured: refractive index 1.66 (tarbuttite, at 589 nm, least principal value).", "Measured: refractive index 1.66 (at 589 nm, least principal value)."], "structure": {"cell": {"a": 5.539, "b": 5.688, "c": 6.482, "alpha": 77.25, "beta": 77.39, "gamma": 87.05}, "sites": [["Zn", "2i", 0.0276, 0.2371, 0.3101], ["Zn", "2i", 0.3863, 0.7486, 0.0075], ["H", "2i", 0.433, 0.4037, 0.3235], ["P", "2i", 0.1634, 0.2512, 0.7753], ["O", "2i", 0.031, 0.7479, 0.0128], ["O", "2i", 0.0577, 0.1134, 0.6341], ["O", "2i", 0.2246, 0.5098, 0.6499], ["O", "2i", 0.36, 0.3876, 0.2039], ["O", "2i", 0.3997, 0.1208, 0.834]], "relaxed_in": "r²SCAN", "starting_structure": "a measured one from the Crystallography Open Database"}, "ground_state": {"method": "r²SCAN", "program": "dft", "energy_above_hull_meV_per_atom": 0, "magnetic_order": "none"}, "notes_on_the_results": {"notes": ["Every transition is moved up by 1.36 eV, which makes the least direct gap 5.46 eV, as in HSE06. The band gap in HSE06 is 5.38 eV, and without phonons nothing is absorbed between the two.", "The transition across r²SCAN's least direct gap, at Γ, is forbidden or nearly so: its Kane energy 2|p|²/m is under 0.01 eV. The first transition at that point whose mean Kane energy is 1 eV or more lies 0.58 eV higher.", "Direct absorption that is under 1 per μm, but can still matter in a thick piece, begins at the least direct gap of 5.46 eV.", "Some polarisation reaches 1 per μm at 5.98 eV, and at 6.51 eV all of them do, a spread of 0.53 eV. The first polarisation lies at 28° from b and the last at 20° from c, 83° apart.", "The onsets share the error of HSE06's gap. In our tests on crystals other than halides to which it gave 4 to 6 eV, HSE06 missed 14 measured band gaps by 0.4 eV on average, nearly always too narrow, and 28 edges of absorption by as much, either way."]}, "run_times": {"this_property": ["HSE06 single point with band energies (18 atoms, 36 k-points, bands at 7 k-points): 21 s on 16 vCPUs (AMD EPYC).", "r²SCAN single point with independent-particle optics, 2 runs (18 atoms, 96 k-points): 24 s (1 k-point for the optics, 29 empty bands) and 99 s (47 empty bands) on 16 vCPUs.", "Together these used 38 vCPU-minutes."]}}